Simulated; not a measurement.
{"formula": "Ba2Au3In", "space_group": "Fmmm", "property": "relaxed structure and formation energy", "method": {"name": "r²SCAN", "program": "dft", "known_error": "On alloys and other crystals with few anions or none in our tests, it missed measured formation enthalpies by 0.05 eV per atom and volumes by 1.5% on average. Its competing phases and elements may have used any of our builds. Put on one zero, their energies agreed within 0.13 meV per atom in nine of ten, but about one magnetic run in fifty ended in another state."}, "notes": ["A learned potential took the relaxation's first steps, and DFT finished it. No distortion of lower symmetry was looked for, except any that an order of spins or orbitals brings, so the crystal may be unstable against one.", "The values with spin–orbit coupling rest on a further run, with no atom moved. All the others leave it out.", "The hull is built from a list of measured and predicted phases of these elements, in the same method. Most of those were relaxed by a learned potential and then loosely by DFT, which in a few left the potential's cell as it was.", "In our tests the cohesive energies of 22 transition metals missed by 0.4 eV per atom on average, and a compound carries its elements' errors in proportion.", "The states at the Fermi level are averaged over about 0.1 eV.", "A label such as Ba1 counts that element's sites, in the structure's order.", "The formation energy is relative to bcc Ba, fcc Au and tetragonal In.", "Our list of phases has no other structure of this formula, so none was compared."], "values": {"formation_energy_eV_per_atom": -0.718, "energy_above_hull_meV_per_atom": 58, "cohesive_energy_eV_per_atom": 3.51, "band_gap_eV": 0.0, "states_at_fermi_level_per_eV_per_atom": 0.65, "unenhanced_sommerfeld_coefficient_mJ_per_K2_per_mol_of_atoms": 1.54, "density_g_per_cm3": 9.09, "volume_Å3_per_atom": 29.83, "magnetic_order": "none", "formation_energy_with_spin_orbit_eV_per_atom": -0.714, "band_gap_with_spin_orbit_eV": 0.0, "states_at_fermi_level_with_spin_orbit_per_eV_per_atom": 0.64, "dimensions_of_bonding": 3, "is_polar": false, "nearest_neighbours_Å": {"Au–In": 2.77, "Ba–Au": 3.49}, "neighbours": {"Ba1": "8 Au (4 at 3.52 and 4 at 3.57 Å) and 4 In at 3.57 Å", "Ba2": "10 Au (2 at 3.49, 4 at 3.55 and 4 at 3.61 Å) and 2 In at 3.59 Å", "Au1": "1 In at 2.77 Å, 2 Au at 2.84 Å and 6 Ba (2 at 3.49 and 4 at 3.57 Å)", "Au2": "1 In at 2.77 Å, 2 Au at 2.81 and 2.84 Å and 6 Ba (2 at 3.52, 2 at 3.55 and 2 at 3.61 Å)", "In": "3 Au at 2.77 Å and 6 Ba (4 at 3.57 and 2 at 3.59 Å)"}, "lowest_mixture_of_other_formulas": [{"formula": "BaAu2", "space_group": "P6/mmm", "share_of_atoms": 0.75, "formation_energy_eV_per_atom": -0.816, "structure_is_from": "the Materials Project"}, {"formula": "BaIn2", "space_group": "Imma", "share_of_atoms": 0.25, "formation_energy_eV_per_atom": -0.655, "structure_is_from": "the Materials Project"}], "energy_above_that_mixture_meV_per_atom": 58}, "structure": {"cell": {"a": 8.797, "b": 9.794, "c": 16.621}, "sites": [["Ba", "8f", 0.25, 0.25, 0.25], ["Ba", "8g", 0.2397, 0, 0], ["Au", "8i", 0, 0, 0.167], ["Au", "16m", 0, 0.246, 0.4155], ["In", "8i", 0, 0, 0.3337]], "relaxed_in": "r²SCAN", "before_relaxation": {"source": "a calculated one from the Alexandria database", "space_group": "Fmmm", "cell": {"a": 8.809, "b": 9.873, "c": 16.884}, "sites": [["Ba", "8f", 0.25, 0.25, 0.25], ["Ba", "8g", 0.2399, 0, 0], ["Au", "8i", 0, 0, 0.1675], ["Au", "16m", 0, 0.2464, 0.4158], ["In", "8i", 0, 0, 0.3338]]}}, "notes_on_the_results": {"notes": ["The relaxed crystal is itself among the listed phases, one from Alexandria.", "No lower state came from starting with parallel spins."]}, "run_times": {"relaxation_and_ground_state": ["The learned potential PET-MAD, first guess at the structure, which DFT may not use (12 atoms): 14 s on 4 vCPUs (AMD EPYC).", "r²SCAN single point (12 atoms, 32 k-points, spin-polarised): 3 s on one H100 GPU.", "r²SCAN single point, 4 runs (12 atoms): from 12 s (96 k-points, light settings) to 29 s (96 k-points, spin-polarised, light settings) on 4 vCPUs (Intel Xeon 6975P-C), summing to 89 s.", "r²SCAN relaxation (12 atoms, 128 k-points, 6 steps): 4 s on one H100 GPU.", "r²SCAN single point with band energies (12 atoms, 128 k-points, bands at 110 k-points): 73 s on 4 vCPUs (Intel Xeon 6975P-C).", "r²SCAN single point with density of states (12 atoms, 63 k-points, 504-point k-mesh for the density of states): 43 s on 4 vCPUs (Intel Xeon 6975P-C).", "r²SCAN+SOC single point with density of states (12 atoms, 63 k-points, 504-point k-mesh for the density of states): 40 s on 16 vCPUs (AMD EPYC).", "Together these used 25 vCPU-minutes and 7 s of an H100."]}}